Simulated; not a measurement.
{"material": "amorphous SiO₂/largely crystalline HfO₂ with an oxide layer of 75% Zr and 25% Pm", "family": "dipole layers between amorphous silica and largely crystalline hafnia", "design": {"dopant": "Zr", "codopant": "Pm", "share": 25}, "added_cations_1e14_per_cm2": {"Pm": 1.81, "Zr": 5.44}, "method": "Learned potentials made this structure. NEP89 quenched the two films, and PET-MAD relaxed them, and then, with every mass set to 25 u, melted the middle of the stack at 5000 K, held it at 3200 K for 4.5 ps, cooled it to 1400 K in 9 ps and then to 100 K, and relaxed it. r²SCAN in our DFT code at 500 eV (PAW, Γ point, dipole correction) then relaxed it for up to 12 steps, towards 0.12 eV/Å. Atoms tagged 0 stayed where the potentials put them, and those tagged 2 moved as one body. The undoped stacks' and crystalline oxides' values were calculated beforehand in our DFT code, with the same PAW files. A threshold shift is the vacuum step of a blank, which is the same stack with a layer of HfO₂, less this stack's. The learned potential is poor for open 4f shells, so it melted La in place of Pm, and only the DFT relaxation tells the two apart. There Pm is trivalent, with its 4f electrons held in the core, so their levels are left out of the gap.", "check_against_measurements": "This method missed its check: for six elements, differences between mean shifts were 0.32 V off, where 0.25 was allowed and predicting no change gives 0.44. That supports a large change's direction, and not its size. The other quantities are unchecked. No measured shift was compared for Pm. No measured shift was compared for Zr.", "limits": "There is no silicon channel, gate metal or fixed charge, and the layer was put at the interface by hand. The potentials have no explicit long-range electrostatics. PET-MAD's energies favour large dipoles more than r²SCAN's do, so it probably exaggerates differences between layers. The slab's free faces can set its gap. The melt's height is fixed by an assumed volume for each oxide, which the added thickness mostly repeats.", "note": "This is one small glass. Its step scatters from glass to glass by 0.6 to 1.2 V, depending on the layer, so only the mean of many is a prediction. A state's shares are as our DFT code divides it among the atoms, and another division would give other shares.", "caution": "Some of these results are doubtful; see the notes after them.", "zero_of_the_shifts": "The blank only adds HfO₂ to HfO₂, which should shift nothing, yet its vacuum step lies 0.26 ± 0.05 V from that of the stack with no layer, for an unknown cause. So the zero of these shifts is unsure by about that much, and those from the blank were mostly more negative than the measured ones. This layer's mean shift is negative from the blank and positive from the stack with no layer, so the calculation doesn't show which way it moves a threshold.", "threshold_shift_of_all_cells_V": {"mean": -0.224, "standard_error": 0.069, "cells": 126, "mean_from_the_stack_with_no_layer": 0.037}, "r2SCAN": {"vacuum_step_hafnia_less_silica_eV": -1.07, "slab_gap_eV": 4.226, "highest_filled_state_shares": {"O": 0.95, "Si": 0.0, "Hf": 0.02, "Zr": 0.02, "Pm": 0.01}, "lowest_empty_state_shares": {"O": 0.4, "Si": 0.0, "Hf": 0.57, "Zr": 0.04, "Pm": 0.0}, "threshold_shift_V": -0.345, "largest_force_left_eV_per_angstrom": 0.117, "dopants": {"Pm": {"effective_coordination_number": 5.14, "oxygen_bond_angstrom": 2.347, "share_of_its_oxygens_on_Si": 0.09, "share_of_its_oxygens_on_Hf": 0.64}, "Zr": {"effective_coordination_number": 5.11, "oxygen_bond_angstrom": 2.069, "share_of_its_oxygens_on_Si": 0.15, "share_of_its_oxygens_on_Hf": 0.69}}, "Si_O_Si_bridges": 46, "oxygens_on_one_Si": 4, "O_O_bonds": 0}, "structure_from_the_learned_potentials": {"cell_angstrom": [10.5, 10.5, 29.0], "elements": "O O O O O Si Si O Si Si Si O Si Si O O O Si O Si Si O O Si Si Si O O O O O Si O O O O O O O O Si O O O Si O O O O O O O O Si O O O Si Si O Si Si Si O Si O Si O O O O O Hf O O O Hf O Hf O O O O O O O Hf O O O Hf Hf O O O O Hf O O O O O O Hf Hf O Hf O Hf O O Hf O O Hf Hf O O Hf O Hf O Hf O Hf O Hf O O Hf O Hf O O Hf O O O O O O O Hf Hf O O O Zr O O Zr Zr O O O Pm O O O Zr Pm O Zr O Zr O O", "tags": "10101100000011110010110100110001001100111010000101011100101101001011011021122222121211221221222121211111111222211122211221121112221212122121121111111111111111111111111", "positions_angstrom": [[9.822, 7.227, 10.4], [6.463, 9.793, 5.111], [8.29, 5.824, 12.073], [7.145, 3.904, 5.492], [5.62, 5.351, 12.251], [9.316, 0.743, 8.848], [5.062, 9.721, 5.949], [4.737, 3.018, 6.035], [2.286, 0.317, 6.029], [1.471, 7.931, 7.298], [6.609, 5.971, 8.384], [3.157, 4.156, 7.765], [2.062, 5.518, 11.66], [9.604, 5.772, 11.126], [1.284, 8.115, 8.908], [4.936, 3.373, 13.779], [5.326, 6.929, 8.01], [5.747, 4.28, 6.227], [2.454, 6.979, 12.136], [3.699, 2.698, 7.225], [0.179, 8.556, 9.997], [4.835, 3.218, 10.974], [3.79, 0.089, 5.393], [4.641, 4.07, 12.358], [8.681, 3.822, 6.06], [6.807, 9.943, 8.378], [9.884, 9.856, 9.469], [6.017, 10.304, 12.024], [4.597, 8.189, 5.839], [6.177, 4.528, 7.778], [0.676, 4.201, 8.404], [3.992, 2.195, 10.007], [8.748, 3.639, 7.68], [8.982, 10.395, 5.172], [0.463, 5.314, 11.912], [6.755, 5.952, 9.966], [1.889, 9.407, 6.74], [8.011, 6.479, 7.664], [9.798, 2.115, 9.581], [7.681, 0.768, 8.807], [2.152, 4.17, 9.033], [4.516, 2.015, 8.444], [4.259, 0.777, 13.592], [9.978, 0.842, 7.388], [9.97, 1.032, 5.772], [5.452, 10.163, 7.488], [8.366, 7.775, 5.349], [2.474, 2.805, 9.868], [2.732, 6.909, 7.046], [0.907, 9.032, 11.408], [0.962, 0.732, 5.165], [1.449, 8.858, 13.822], [3.928, 0.813, 10.812], [2.149, 8.518, 12.431], [9.45, 2.54, 5.413], [2.49, 1.681, 6.902], [6.534, 7.753, 11.931], [7.912, 9.303, 5.69], [7.004, 9.202, 11.356], [6.636, 9.119, 9.747], [9.066, 6.73, 6.404], [6.787, 6.213, 11.559], [4.341, 6.862, 6.7], [4.889, 5.607, 5.795], [4.422, 0.056, 12.171], [9.337, 5.275, 5.722], [9.75, 3.611, 8.934], [8.51, 9.563, 11.741], [0.046, 7.358, 6.734], [3.035, 4.5, 12.493], [9.248, 4.63, 10.055], [7.828, 9.237, 7.324], [9.533, 9.422, 22.349], [1.261, 7.439, 17.934], [3.977, 2.496, 20.178], [0.146, 0.672, 22.069], [6.864, 7.671, 23.44], [5.713, 2.421, 23.879], [4.274, 2.42, 22.359], [2.905, 9.413, 23.822], [9.238, 9.442, 20.149], [0.461, 5.922, 23.885], [3.562, 9.199, 12.143], [5.714, 5.925, 23.879], [3.982, 4.237, 18.088], [9.063, 4.214, 18.419], [6.865, 4.172, 23.445], [2.904, 5.916, 23.833], [1.143, 4.221, 18.113], [0.146, 4.17, 22.072], [9.53, 2.422, 22.352], [2.58, 7.564, 19.756], [2.868, 0.67, 21.874], [5.394, 4.17, 22.063], [2.905, 2.412, 23.838], [9.208, 7.708, 18.25], [9.532, 5.922, 22.348], [1.174, 0.903, 18.075], [0.461, 2.419, 23.889], [9.22, 2.432, 20.208], [6.682, 9.403, 20.01], [3.988, 9.328, 20.135], [9.238, 5.983, 20.204], [5.182, 2.356, 18.52], [10.378, 5.909, 18.435], [3.873, 7.419, 18.108], [10.435, 9.473, 18.11], [5.395, 7.668, 22.054], [4.276, 5.918, 22.359], [2.871, 7.658, 21.873], [8.152, 2.425, 23.817], [7.859, 7.733, 19.762], [6.645, 2.351, 20.06], [2.007, 2.179, 15.606], [1.613, 7.667, 23.458], [1.612, 4.167, 23.465], [8.121, 4.172, 21.86], [6.715, 5.885, 19.727], [5.429, 5.872, 18.17], [8.121, 0.676, 21.86], [6.862, 0.672, 23.442], [6.566, 3.847, 18.074], [2.401, 0.7, 19.849], [8.152, 9.422, 23.81], [2.601, 4.238, 19.705], [1.436, 2.489, 20.004], [7.806, 0.609, 19.772], [2.869, 4.159, 21.881], [0.462, 9.419, 23.886], [4.278, 9.418, 22.351], [9.138, 0.74, 18.243], [1.614, 0.668, 23.46], [9.283, 9.56, 16.436], [0.149, 7.672, 22.064], [7.724, 4.076, 19.88], [5.714, 9.422, 23.872], [8.153, 5.925, 23.812], [6.44, 5.691, 16.42], [8.123, 7.669, 21.857], [6.43, 7.826, 18.076], [3.971, 5.898, 20.193], [5.392, 0.672, 22.057], [10.416, 2.522, 18.482], [8.711, 0.924, 15.822], [1.465, 9.38, 19.682], [9.644, 0.627, 14.157], [4.07, 9.448, 16.482], [2.649, 0.628, 16.519], [1.396, 9.529, 16.504], [3.72, 0.744, 18.341], [5.166, 9.423, 18.445], [9.914, 9.416, 13.238], [6.31, 0.635, 18.217], [9.58, 2.653, 16.568], [9.028, 7.981, 14.046], [7.956, 7.705, 15.951], [9.316, 5.749, 16.445], [1.4, 5.924, 19.969], [7.39, 2.709, 15.27], [5.721, 1.59, 14.791], [3.21, 4.028, 15.532], [4.648, 2.083, 16.38], [8.051, 4.192, 16.535], [6.923, 0.103, 15.32], [2.66, 7.909, 16.416], [2.371, 5.393, 10.066], [2.884, 6.268, 15.466]]}, "structure_after_r2SCAN": {"cell_angstrom": [10.5, 10.5, 29.0], "elements": "O O O O O Si Si O Si Si Si O Si Si O O O Si O Si Si O O Si Si Si O O O O O Si O O O O O O O O Si O O O Si O O O O O O O O Si O O O Si Si O Si Si Si O Si O Si O O O O O Hf O O O Hf O Hf O O O O O O O Hf O O O Hf Hf O O O O Hf O O O O O O Hf Hf O Hf O Hf O O Hf O O Hf Hf O O Hf O Hf O Hf O Hf O Hf O O Hf O Hf O O Hf O O O O O O O Hf Hf O O O Zr O O Zr Zr O O O Pm O O O Zr Pm O Zr O Zr O O", "tags": "10101100000011110010110100110001001100111010000101011100101101001011011021122222121211221221222121211111111222211122211221121112221212122121121111111111111111111111111", "positions_angstrom": [[9.779, 7.259, 10.405], [6.463, 9.793, 5.111], [8.238, 5.819, 12.068], [7.145, 3.904, 5.492], [5.545, 5.372, 12.186], [9.307, 0.76, 8.848], [5.062, 9.721, 5.949], [4.737, 3.018, 6.035], [2.286, 0.317, 6.029], [1.471, 7.931, 7.298], [6.609, 5.971, 8.384], [3.157, 4.156, 7.765], [1.989, 5.552, 11.601], [9.546, 5.797, 11.112], [1.258, 8.126, 8.912], [4.74, 3.513, 13.786], [5.326, 6.929, 8.01], [5.747, 4.28, 6.227], [2.391, 7.01, 12.06], [3.699, 2.698, 7.225], [0.154, 8.578, 10.004], [4.766, 3.167, 11.007], [3.79, 0.089, 5.393], [4.546, 4.11, 12.32], [8.681, 3.822, 6.06], [6.807, 9.943, 8.378], [9.872, 9.876, 9.472], [5.929, 10.3, 11.995], [4.597, 8.189, 5.839], [6.177, 4.528, 7.778], [0.676, 4.201, 8.404], [3.955, 2.173, 9.985], [8.748, 3.639, 7.68], [8.982, 10.395, 5.172], [0.407, 5.338, 11.888], [6.758, 5.97, 9.959], [1.889, 9.407, 6.74], [8.011, 6.479, 7.664], [9.793, 2.13, 9.584], [7.673, 0.776, 8.798], [2.146, 4.166, 9.02], [4.516, 2.015, 8.444], [4.053, 0.958, 13.355], [9.978, 0.842, 7.388], [9.97, 1.032, 5.772], [5.452, 10.163, 7.488], [8.366, 7.775, 5.349], [2.448, 2.801, 9.855], [2.732, 6.909, 7.046], [0.851, 9.066, 11.435], [0.962, 0.732, 5.165], [1.423, 8.792, 13.866], [3.884, 0.725, 10.65], [2.09, 8.526, 12.43], [9.45, 2.54, 5.413], [2.49, 1.681, 6.902], [6.499, 7.768, 11.924], [7.912, 9.303, 5.69], [6.95, 9.223, 11.346], [6.611, 9.117, 9.736], [9.066, 6.73, 6.404], [6.744, 6.228, 11.547], [4.341, 6.862, 6.7], [4.889, 5.607, 5.795], [4.339, 0.071, 12.067], [9.337, 5.275, 5.722], [9.745, 3.623, 8.933], [8.449, 9.624, 11.706], [0.046, 7.358, 6.734], [2.942, 4.543, 12.444], [9.222, 4.66, 10.027], [7.828, 9.237, 7.324], [9.0, 9.701, 22.071], [0.82, 7.712, 17.618], [3.472, 2.796, 19.903], [-0.387, 0.951, 21.791], [6.332, 7.951, 23.162], [5.18, 2.701, 23.601], [3.741, 2.699, 22.081], [2.372, 9.693, 23.544], [8.732, 9.722, 19.868], [-0.072, 6.202, 23.607], [3.495, 9.21, 12.155], [5.181, 6.204, 23.601], [3.542, 4.518, 17.78], [8.608, 4.485, 18.15], [6.332, 4.452, 23.167], [2.371, 6.196, 23.555], [0.686, 4.485, 17.871], [-0.386, 4.449, 21.794], [8.998, 2.701, 22.074], [2.124, 7.844, 19.454], [2.335, 0.95, 21.596], [4.861, 4.449, 21.785], [2.372, 2.692, 23.56], [8.755, 7.946, 17.998], [8.999, 6.201, 22.07], [0.71, 1.185, 17.829], [-0.071, 2.698, 23.611], [8.712, 2.697, 19.931], [6.182, 9.675, 19.718], [3.502, 9.585, 19.872], [8.722, 6.236, 19.933], [4.719, 2.639, 18.276], [9.937, 6.174, 18.178], [3.453, 7.757, 17.827], [10.014, 9.708, 17.856], [4.862, 7.947, 21.776], [3.743, 6.197, 22.08], [2.338, 7.937, 21.595], [7.619, 2.705, 23.539], [7.367, 8.006, 19.478], [6.154, 2.637, 19.799], [1.653, 2.473, 15.309], [1.08, 7.946, 23.18], [1.079, 4.446, 23.187], [7.588, 4.451, 21.582], [6.21, 6.171, 19.388], [4.973, 6.184, 17.798], [7.588, 0.955, 21.582], [6.329, 0.952, 23.164], [6.128, 4.1, 17.764], [1.912, 0.979, 19.585], [7.62, 9.702, 23.532], [2.128, 4.523, 19.425], [0.942, 2.77, 19.761], [7.325, 0.889, 19.478], [2.336, 4.439, 21.603], [-0.07, 9.699, 23.608], [3.745, 9.698, 22.073], [8.673, 1.017, 17.937], [1.081, 0.947, 23.182], [8.875, 9.751, 16.217], [-0.384, 7.952, 21.786], [7.238, 4.368, 19.589], [5.181, 9.701, 23.594], [7.62, 6.205, 23.534], [6.068, 5.983, 16.116], [7.59, 7.949, 21.579], [6.011, 8.129, 17.739], [3.461, 6.175, 19.91], [4.859, 0.951, 21.779], [9.958, 2.799, 18.243], [8.367, 1.139, 15.63], [0.988, 9.644, 19.429], [9.438, 0.768, 14.042], [3.61, 9.765, 16.165], [2.201, 0.93, 16.291], [0.938, 9.841, 16.242], [3.271, 0.99, 18.122], [4.692, 9.694, 18.176], [9.797, 9.52, 13.248], [5.853, 0.92, 17.936], [9.205, 2.932, 16.303], [8.879, 8.089, 13.974], [7.619, 7.905, 15.801], [8.906, 5.995, 16.187], [0.91, 6.22, 19.696], [7.015, 2.811, 15.105], [5.371, 1.66, 14.731], [2.981, 4.222, 15.291], [4.193, 2.307, 16.201], [7.657, 4.421, 16.26], [6.62, 0.198, 15.134], [2.216, 8.197, 16.032], [2.341, 5.412, 10.024], [2.656, 6.451, 15.339]]}, "notes_on_the_results": {"known_limit": "Where our DFT code holds a lanthanide's 4f shell in the core, it uses pslibrary's PAW files with an added f projector. That projector was set by agreement with VASP, so a repeat in VASP isn't wholly independent. "}, "run_times": ["melt and quench of 2 cells with the learned potential PET-MAD, 64 runs (167 atoms): 2,367 to 5,759 s each on 4 vCPUs (AMD EPYC, Intel Xeon).", "r²SCAN relaxation in our DFT code, 127 runs (167 atoms): 127 to 958 s each on 16 vCPUs (AMD EPYC, Intel Xeon).", "HSE06 single point in our DFT code, 4 runs (167 atoms): 510 to 1,216 s each on 16 vCPUs (AMD EPYC, Intel Xeon)."]}